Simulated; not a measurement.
{"formula": "Ca3ZnAl", "space_group": "Cmcm", "property": "optical response and colour of a metal", "method": {"name": "r²SCAN", "program": "dft", "known_error": "In our tests on 21 metals, its reflectance near 633 nm missed the measured one by 4 percentage points in the median, but by 19 to 28 in copper, TiN and AuAl₂, and in an earlier test by 38 in VN."}, "notes": ["The spectrum is that of independent particles, without local fields or spin–orbit coupling. The free electrons' damping isn't calculated, but taken as 0.1 eV. The transitions between bands are smeared by 0.1 eV, and their lifetimes, which would smooth peaks and dips, are left out.", "A reflectance is a flat surface's at normal incidence, and the colour is that of its mirror reflection in daylight. They and ε are means over polarisations. The film is free-standing and has that mean ε, and the sunlight is AM1.5G. The sphere is far smaller than the wavelength, and a value for a range is a mean over photon energy.", "The lowest plasmon is taken as the first energy at which ε₁ rises through zero with an ε₂ under 2, or under 5 if that zero is sharp. The strongest peak of energy loss can lie far higher. Over 8 eV ε₁ often grazes zero, so the plasmon can be many eV wide, and another zero could have counted. Its energy hasn't been tested against measurement."], "values": {"unscreened_plasma_energy_of_free_electrons_eV": 3.89, "least_unscreened_plasma_energy_over_polarisations_eV": 3.75, "polarisation_of_plasmon_and_onset": "none, as they are those of the mean ε", "lowest_plasmon_eV": 10.96, "interband_onset_eV": null, "reflectance_percent": {"450 nm": 49, "550 nm": 55, "633 nm": 66, "650 nm": 68}, "permittivity_at_633_nm": {"ε1": -7.9, "ε2": 7.9}, "interband_ε2": {"0.5 eV": 53, "0.75 eV": 37, "1 eV": 25, "1.25 eV": 20, "1.5 eV": 14, "2 eV": 7.5, "3 eV": 6.4, "5 eV": 3.2}, "plasmonic_quality_−ε1/ε2_at_633_nm": 1.0, "colour_CIELAB": {"L*": 80, "a*": 6, "b*": 7, "C*": 9}, "sunlight_absorbed_by_an_opaque_piece_percent": 34, "daylight_through_a_10_nm_film_percent": 47, "width_of_hyperbolic_range_eV": 0.0, "absorption_of_a_small_sphere_in_water_um2_per_um3": {"400 to 700 nm": 35, "700 to 1350 nm": 5.9}, "mean_interband_ε2_from_800_to_2500_nm": 28}, "structure": {"cell": {"a": 5.276, "b": 20.56, "c": 5.282}, "sites": [["Ca", "4c", 0, 0.0739, 0.25], ["Ca", "4c", 0, 0.2496, 0.25], ["Ca", "4c", 0, 0.425, 0.25], ["Zn", "4c", 0, 0.661, 0.25], ["Al", "4c", 0, 0.8396, 0.25]], "relaxed_in": "r²SCAN", "starting_structure": "a calculated one from the Alexandria database"}, "ground_state": {"method": "r²SCAN", "program": "dft", "energy_above_hull_meV_per_atom": 41, "magnetic_order": "none"}, "notes_on_the_results": {"notes": ["The free electrons' plasma energy is 3.89 eV (3.8 along a, 4.1 along b and 3.8 along c). With the transitions between bands, the lowest plasmon lies at 10.96 eV, where the mean ε₁ rises through zero and ε₂, with the free electrons' part, is 0.21.", "Up to 8 eV, the mean ε₂ of the transitions between bands has a local peak of 2.9 at 6.0 eV. It is already over 1 at 0.3 eV, the lowest energy that is looked at, so no onset is given. A clear window, in which it stays under 1 just above the plasmon, is looked for only where the plasmon lies under 5 eV.", "At 633 nm, depending on the polarisation, it reflects 63% along a, 72% along b and 63% along c, a contrast of 9 points.", "The absorption of a small sphere of it in water has no strong, clear peak between 0.5 and 5 eV, but rises to 147 μm² per μm³ by 5 eV. The sphere's plasmon needs ε₁ near −3.5 and a small ε₂."]}, "run_times": {"this_property": ["r²SCAN single point with independent-particle optics (10 atoms, 216 k-points, 108-point k-mesh for the optics, 154 bands, k·p interpolation between the k-points): 2.3 min on 4 vCPUs (AMD EPYC)."]}}